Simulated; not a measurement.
{"formula": "RbCOF3", "space_group": "P2_1/c", "property": "band gap", "method": {"name": "HSE06, without phonons or spin–orbit coupling, but for the values that name the coupling", "program": "dft"}, "notes": ["Coordinates of k are in the reciprocal axes of the conventional cell."], "structure": {"cell": {"a": 5.709, "b": 7.339, "c": 8.872, "beta": 90.86}, "sites": [["Rb", "4e", 0.2294, 0.1573, 0.1751], ["C", "4e", 0.2396, 0.7, 0.0746], ["O", "4e", 0.0628, 0.7073, 0.5873], ["F", "4e", 0.2659, 0.6038, 0.9396], ["F", "4e", 0.2769, 0.5634, 0.1852], ["F", "4e", 0.4574, 0.702, 0.5845]], "relaxed_in": "r²SCAN", "starting_structure": "a calculated one from the Materials Project"}, "values": {"band_gap_eV": 8.31, "gap_type": "direct", "valence_top_at": "Γ", "conduction_bottom_at": "Γ", "least_direct_gap_eV": 8.31, "band_gap_with_spin_orbit_eV": 8.31}, "ground_state": {"method": "r²SCAN", "program": "dft", "energy_above_hull_meV_per_atom": 0, "band_gap_eV": 7.17, "magnetic_order": "none"}, "notes_on_the_results": {"notes": ["The valence bands are as high at the zone-boundary point k = (0.5, 0, 0), to within 0.01 eV.", "Spin–orbit coupling doesn't change the gap in r²SCAN on this structure, and so is taken not to change HSE06's."], "on_the_method": {"known_error": "In our tests on 19 crystals other than halides to which it gave over 6 eV, HSE06 missed the measured gap, mostly an edge of absorption, by 0.65 eV on average, and was usually too narrow."}}, "run_times": {"this_property": ["HSE06 single point with band energies (24 atoms, 16 k-points, bands at 5 k-points): 17 s on 16 vCPUs (AMD EPYC).", "r²SCAN+SOC single point with band energies (24 atoms, 24 k-points, with a search for the band edges over many further k-points): 10 s on 16 vCPUs (AMD EPYC).", "Together these used 7.2 vCPU-minutes.", "Of these, the runs added for a study of the band edges with spin–orbit coupling (methods run: r²SCAN+SOC) used 2.7 vCPU-minutes.", "A calculation may also rest on runs that weren't added for it."]}}